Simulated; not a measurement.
{"formula": "TiAs", "space_group": "P6_3/mmc", "property": "relaxed structure and formation energy", "method": {"name": "r²SCAN", "program": "dft", "known_error": "On compounds other than oxides and halides in our tests, it missed measured formation enthalpies by 0.06 eV per atom and volumes by 1.6% on average. Its competing phases and elements may have used any of our builds. Put on one zero, their energies agreed within 0.13 meV per atom in nine of ten, but about one magnetic run in fifty ended in another state."}, "notes": ["A learned potential took the relaxation's first steps, and DFT finished it. No distortion of lower symmetry was looked for, except any that an order of spins or orbitals brings, so the crystal may be unstable against one.", "The hull is built from a list of measured and predicted phases of these elements, in the same method. Most of those were relaxed by a learned potential and then loosely by DFT, which in a few left the potential's cell as it was.", "In our tests the cohesive energies of 22 transition metals missed by 0.4 eV per atom on average, and a compound carries its elements' errors in proportion.", "The states at the Fermi level are averaged over about 0.1 eV.", "The formation energy is relative to ω-Ti (lower in r²SCAN than its usual form) and black As (not its usual form).", "The relaxed crystal is itself among the listed phases, one from the Materials Project."], "structure": {"cell": {"a": 3.672, "c": 6.039}, "sites": [["Ti", "2a", 0, 0, 0], ["As", "2c", "1/3", "2/3", 0.25]], "relaxed_in": "r²SCAN", "before_relaxation": {"source": "a calculated one from the Materials Project", "space_group": "P6_3/mmc", "cell": {"a": 3.68, "c": 6.024}, "sites": [["Ti", "2a", 0, 0, 0], ["As", "2c", "1/3", "2/3", 0.25]]}}, "values": {"formation_energy_eV_per_atom": -1.053, "energy_above_hull_meV_per_atom": 7, "cohesive_energy_eV_per_atom": 4.83, "band_gap_eV": 0.0, "states_at_fermi_level_per_eV_per_atom": 0.8, "unenhanced_sommerfeld_coefficient_mJ_per_K2_per_mol_of_atoms": 1.88, "density_g_per_cm3": 5.78, "volume_Å3_per_atom": 17.63, "magnetic_order": "none", "dimensions_of_bonding": 3, "is_polar": false, "nearest_neighbours_Å": {"Ti–As": 2.6}, "neighbours": {"Ti": "6 As at 2.60 Å and 2 Ti at 3.02 Å [TiAs₆ octahedron]", "As": "6 Ti at 2.60 Å"}, "lowest_mixture_of_other_formulas": [{"formula": "Ti4As3", "space_group": "I-43d", "share_of_atoms": 0.7, "formation_energy_eV_per_atom": -0.993, "structure_is_from": "the Materials Project"}, {"formula": "TiAs2", "space_group": "Pnnm", "share_of_atoms": 0.3, "formation_energy_eV_per_atom": -0.695, "structure_is_from": "the Materials Project"}], "energy_above_that_mixture_meV_per_atom": -149}, "notes_on_the_results": {"notes": ["Through its 6 As, Ti shares faces with 2 Ti, edges with 6 Ti, and corners with 12 Ti (Ti–As–Ti 132°).", "The crystal lies 7 meV per atom above another structure of this formula, one from the Materials Project in space group P6_3/mmc too but with its atoms arranged differently. That structure has a formation energy of −1.060 eV per atom and 17.3 Å³ per atom, and is listed with 8 atoms in its primitive cell. On its own mesh of k-points, that structure's gap is zero in r²SCAN.", "No lower state came from starting with parallel or opposed spins. The first, coarse run had moments, which died in the relaxation."]}, "run_times": {"relaxation_and_ground_state": ["r²SCAN single point, 10 runs: from 6 s (4 atoms, 600 k-points, light settings) to 19 s (8 atoms, 300 k-points, spin-polarised, light settings) on 4 vCPUs (AMD EPYC), summing to 1.8 min.", "r²SCAN relaxation, 2 runs (4 atoms, 700 k-points, spin-polarised, 5 steps): 14 to 15 s each on 4 vCPUs (AMD EPYC).", "r²SCAN relaxation (4 atoms, 3,564 k-points, 5 steps): 8 s on 16 vCPUs (Intel Xeon).", "r²SCAN single point with band energies (4 atoms, 847 k-points, bands at 236 k-points): 9 s on 4 vCPUs (AMD EPYC).", "Together these used 12 vCPU-minutes."]}}